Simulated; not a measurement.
{"formula": "Fe2NiP", "space_group": "I-4", "property": "magnetic ground state among collinear orders", "method": {"name": "r²SCAN", "program": "dft", "known_error": "On metals of V to Ni other than oxides and halides in our tests, it told rightly whether a magnet has a net moment or is an antiferromagnet in 82 of 96, made strong magnets' net moments 14% too large on average, and gave moments to 13 of 22 that have no magnetic order. Its competing phases and elements may have used one too. Put on one zero, their energies agreed within 0.13 meV per atom in nine of ten, but about one magnetic run in fifty ended in another state."}, "notes": ["The moments are spins alone, and a site's is that within a sphere whose radius is about 0.4 of its atom's shortest bond.", "A label such as Fe1 counts that element's sites, in the structure's order.", "Moments that are too large can reverse the polarisation's sign, as they do in iron.", "r²SCAN puts the magnetic metals Cr, Fe and Co too low in energy beside many of their compounds, so one that has been made can seem unstable, most of all where that element is among its competing phases.", "In our tests r²SCAN made most magnetic metals' net moments too large, a few by over half. A weak moment can be several times too large, and even a large one may not be real."], "caution": "Some of these results are doubtful; see the notes after them.", "values": {"magnetic_order": "ferromagnetic", "kind_of_order_is_decided_in_this_method": true, "net_moment_μB_per_formula_unit": 4.81, "magnetisation_T": 1.26, "site_moments_μB": {"Fe1": 2.06, "Fe2": 2.71, "Ni": 0.27, "P": -0.06}, "spin_polarisation_at_fermi_level_percent": -48, "list_of_orders": [{"order": "parallel spins", "energy_meV_per_magnetic_atom": 0}, {"order": "spins opposed in none of the Fe2–Fe2 pairs at 2.39 Å, none at 2.59 Å, 1/4 of the Fe1–Fe2 pairs at 2.60 Å and none of the Fe1–Fe1 pairs at 2.76 Å", "energy_meV_per_magnetic_atom": 42}, {"order": "spins opposed in none of the Fe2–Fe2 pairs at 2.39 Å, none at 2.59 Å, none of the Fe1–Fe2 pairs at 2.60 Å and all of the Fe1–Fe1 pairs at 2.76 Å", "energy_meV_per_magnetic_atom": 43}, {"order": "spins opposed in all of the Fe2–Fe2 pairs at 2.39 Å, half at 2.59 Å, half of the Fe1–Fe2 pairs at 2.60 Å and half of the Fe1–Fe1 pairs at 2.76 Å", "energy_meV_per_magnetic_atom": 197}]}, "structure": {"cell": {"a": 8.988, "c": 4.404}, "sites": [["Fe", "8g", 0.0304, 0.1411, 0.2336], ["Fe", "8g", 0.0759, 0.6093, 0.0271], ["Ni", "8g", 0.1718, 0.7206, 0.5092], ["P", "8g", 0.0471, 0.2087, 0.7335]], "relaxed_in": "r²SCAN", "starting_structure": "a calculated one from the Materials Project"}, "ground_state": {"method": "r²SCAN", "program": "dft", "energy_above_hull_meV_per_atom": 19}, "notes_on_the_results": {"notes": ["By their coarse meshes of k-points, the list's energies can be several meV off.", "The polarisation is averaged over about 0.1 eV, and is negative since it favours the minority spin.", "This is the lowest state found from 18 collinear starts. The list's distances and energies, per Fe, are from rougher runs with fewer k-points, on the structure relaxed from parallel spins. With the two compared states relaxed and with the full k-points, the best other state lies 31 meV per Fe higher. The list leaves out further states, from +73 up."]}}